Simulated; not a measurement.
{"formula": "Nd2W2O7(TeO3)2", "space_group": "P-1", "property": "relaxed structure and formation energy", "method": {"name": "r²SCAN", "program": "our DFT code", "known_error": "On compounds of trivalent lanthanides with 4f in the core in our tests, it missed measured volumes by 1.5% and five formation enthalpies by 0.1 eV per atom on average. Its competing phases and elements may have used any of our builds. Put on one zero, their energies agreed within 0.13 meV per atom in nine of ten, but about one magnetic run in fifty ended in another state."}, "notes": ["A learned potential took the relaxation's first steps, and DFT finished it. No distortion of lower symmetry was looked for, except any that an order of spins or orbitals brings, so the crystal may be unstable against one.", "The values with spin–orbit coupling rest on a further run, with no atom moved. All the others leave it out. In our tests on six compounds, our DFT code and VASP differed by 0.01 eV per atom on average in the coupling's effect on the formation energy.", "The hull is built from a list of measured and predicted phases of these elements, in the same method. Most of those were relaxed by a learned potential and then loosely by DFT, which in a few left the potential's cell as it was.", "A label such as Nd1 counts that element's sites, in the structure's order.", "Our list of phases has no other structure of this formula, so none was compared.", "Nd is calculated as trivalent, with its 4f electrons held in the core, so their moment and levels are left out. Its PAW file is pslibrary's, regenerated with an added f projector that was set by agreement with VASP.", "Holding 4f in the core leaves false steps in formation energy from one lanthanide to the next. In our tests against measurement, and relative to La₂O₃, the sesquioxides in plain r²SCAN are bound too weakly by 0.4 eV for each Pr, 0.25 for Nd and 0.1 for Sm, and too strongly by up to 0.1 for Tb to Er and 0.2 for Tm. Gd's and Lu's, with 4f in the valence, are 0.15 and 0.2 too weak on that scale. The steps are smaller in alloys. The energy above the hull mostly cancels these steps. A frozen 4f shell overstates the lanthanides' contraction. In our r²SCAN tests against measured cells, insulators' volumes were typically 2% too large with Pr or Nd and 1 to 2% too small with Dy to Tm, against 0.5% too large with Y, La or Lu.", "The gap in r²SCAN is usually too narrow, but the 4f levels that are left out, above all Pr's and Tb's, can really lie inside a wide gap, and make the real one narrower still.", "Its values with spin–orbit coupling are our DFT code's without it, plus the changes that VASP finds in r²SCAN, since our DFT code can't add it with our PAW files that hold 4f electrons in the core."], "structure": {"cell": {"a": 6.668, "b": 6.927, "c": 11.63, "alpha": 90.19, "beta": 98.15, "gamma": 93.41}, "sites": [["Nd", "2i", 0.1344, 0.3717, 0.3663], ["Nd", "2i", 0.2718, 0.8685, 0.8824], ["W", "2i", 0.251, 0.8833, 0.1886], ["W", "2i", 0.3859, 0.3726, 0.7016], ["Te", "2i", 0.253, 0.3908, 0.0497], ["Te", "2i", 0.3278, 0.8179, 0.5575], ["O", "2i", 0.0117, 0.1023, 0.8525], ["O", "2i", 0.0767, 0.3218, 0.1558], ["O", "2i", 0.1171, 0.6535, 0.4865], ["O", "2i", 0.1529, 0.4578, 0.7242], ["O", "2i", 0.1776, 0.8543, 0.679], ["O", "2i", 0.2309, 0.6678, 0.0491], ["O", "2i", 0.2948, 0.0474, 0.3091], ["O", "2i", 0.2994, 0.6556, 0.2801], ["O", "2i", 0.319, 0.2515, 0.5656], ["O", "2i", 0.3438, 0.0423, 0.0718], ["O", "2i", 0.4201, 0.1696, 0.8022], ["O", "2i", 0.4883, 0.6111, 0.6223], ["O", "2i", 0.4907, 0.5882, 0.8541]], "relaxed_in": "r²SCAN", "before_relaxation": {"source": "a measured one from the Crystallography Open Database", "space_group": "P-1", "cell": {"a": 6.647, "b": 6.905, "c": 11.525, "alpha": 90.31, "beta": 98.12, "gamma": 93.66}, "sites": [["Nd", "2i", 0.1361, 0.3705, 0.367], ["Nd", "2i", 0.2724, 0.8678, 0.8817], ["W", "2i", 0.2503, 0.8808, 0.1886], ["W", "2i", 0.386, 0.3748, 0.7035], ["Te", "2i", 0.2504, 0.3882, 0.0478], ["Te", "2i", 0.3268, 0.8197, 0.5558], ["O", "2i", 0.0116, 0.1044, 0.8517], ["O", "2i", 0.0781, 0.3164, 0.1567], ["O", "2i", 0.1147, 0.6549, 0.4852], ["O", "2i", 0.1539, 0.4612, 0.7267], ["O", "2i", 0.1783, 0.8567, 0.6788], ["O", "2i", 0.2242, 0.6659, 0.048], ["O", "2i", 0.2969, 0.0426, 0.3101], ["O", "2i", 0.3014, 0.6526, 0.2814], ["O", "2i", 0.3189, 0.25, 0.567], ["O", "2i", 0.3421, 0.0411, 0.0706], ["O", "2i", 0.4201, 0.1709, 0.8042], ["O", "2i", 0.4872, 0.6152, 0.6224], ["O", "2i", 0.492, 0.5895, 0.8565]]}}, "values": {"formation_energy_eV_per_atom": -2.407, "energy_above_hull_meV_per_atom": 0, "band_gap_eV": 3.64, "gap_is_direct": false, "least_direct_gap_eV": 3.75, "density_g_per_cm3": 7.0, "volume_Å3_per_atom": 13.97, "magnetic_order_without_4f_moments": "none", "formation_energy_with_spin_orbit_eV_per_atom": -2.387, "band_gap_with_spin_orbit_eV": 3.58, "least_direct_gap_with_spin_orbit_eV": 3.69, "dimensions_of_bonding": 3, "is_polar": false, "nearest_neighbours_Å": {"W–O": 1.75, "Te–O": 1.85, "Nd–O": 2.36}, "neighbours": {"Nd1": "9 O at 2.41 to 2.67 Å", "Nd2": "8 O at 2.36 to 2.58 Å [1 more O at 3.38 Å]", "W1": "6 O (4 at 1.76 to 1.92 and 2 at 2.19 to 2.23 Å) [WO₆ octahedron, uneven bonds, angles 73 to 109°]", "W2": "6 O at 1.75 to 2.32 Å [WO₆ octahedron, uneven bonds, angles 77 to 104°]", "Te1 and Te2": "3 O at 1.85 to 1.93 Å [TeO₃ trigonal pyramid]", "O1, O4, O7 and O9": "1 W at 1.75 to 1.78 Å and 1 Nd at 2.42 to 2.67 Å", "O2, O3 and O5": "1 Te at 1.85 to 1.87 Å and 2 Nd at 2.36 to 2.58 Å", "O6 and O12": "1 Te at 1.93 Å, 1 W at 2.02 to 2.19 Å and 1 Nd at 2.43 to 2.50 Å", "O8": "2 W at 1.92 and 2.10 Å (106° apart) and 1 Nd at 2.48 Å", "O10": "1 W at 1.90 Å and 2 Nd at 2.48 and 2.58 Å", "O11": "2 W at 1.84 and 2.23 Å (104° apart) and 1 Nd at 2.50 Å", "O13": "1 Te at 1.90 Å, 1 W at 2.32 Å and 1 Nd at 2.55 Å"}, "shortest_distances_of_other_pairs_Å": {"W–W": 3.21, "Nd–W": 3.59, "Nd–Nd": 3.96}, "lowest_mixture_of_other_formulas": [{"formula": "Nd2Te4O11", "space_group": "C2/c", "share_of_atoms": 0.447, "formation_energy_eV_per_atom": -1.96, "structure_is_from": "the Materials Project"}, {"formula": "Nd2W3O12", "space_group": "C2/c", "share_of_atoms": 0.447, "formation_energy_eV_per_atom": -2.843, "structure_is_from": "the Materials Project"}, {"formula": "WO3", "space_group": "Pbcn", "share_of_atoms": 0.105, "formation_energy_eV_per_atom": -2.313, "structure_is_from": "the Materials Project"}], "energy_above_that_mixture_meV_per_atom": -15}, "measured": ["Measured at an unlisted temperature: a = 6.647 Å, b = 6.905 Å, c = 11.525 Å, α = 90.31°, β = 98.12° and γ = 93.66° (Jiang et al., Inorganic Chemistry, 2007; COD 4339949). The relaxed volume is 1.6% larger. In the measured cell, the relaxed fractional coordinates put every atom within 0.05 Å of its measured place.", "Measured: volume 13.75 Å³/atom (293 K, diffraction)."], "notes_on_the_results": {"notes": ["Through its 9 O, Nd1 shares edges with 2 Nd, 1 W and 1 Te, and corners with 4 W and 3 Te. Through its 8 O, Nd2 shares edges with 2 Nd and 2 W, and corners with 3 W and 4 Te. Through its 6 O, W1 shares edges with 2 Nd and 1 W, and corners with 3 Nd and 1 Te. Through its 6 O, W2 shares edges with 1 Nd and 1 W, and corners with 4 Nd and 2 Te. Through its 3 O, Te1 shares corners with 4 Nd and 2 W. Through its 3 O, Te2 shares an edge with 1 Nd, and corners with 3 Nd and 1 W.", "The formation energy is relative to double hcp Nd, bcc W, trigonal Te and O₂ molecules.", "The relaxed crystal is itself among the listed phases, one from the Materials Project, and the Materials Project or the COD lists a sample in its space group.", "No moments survive from a start with parallel spins.", "The band gap is indirect, from the zone-boundary point k = (0, 0.5, −0.5) to the zone-boundary point k = (0.5, 0, 0). The least direct gap lies at a point near k = (0.1, −0.02, 0.38). Here k is in the reciprocal axes of the conventional cell.", "In VASP's r²SCAN, the gap with spin–orbit coupling is 3.57 eV, against 3.63 eV without it."]}, "run_times": {"relaxation_and_ground_state": ["The learned potential PET-OMat, first guess at the structure, which DFT may not use (38 atoms): 15 s on 4 vCPUs (Intel Xeon).", "Our DFT code, r²SCAN single point, 2 runs (38 atoms): 13 s (24 k-points, spin-polarised) and 27 s (80 k-points) on 16 vCPUs (AMD EPYC).", "Our DFT code, r²SCAN relaxation (38 atoms, 24 k-points, 8 steps): 27 s on 16 vCPUs (AMD EPYC).", "Our DFT code, r²SCAN single point with band energies, 2 runs (38 atoms, 24 k-points): 30 s (bands at 60 k-points) and 39 s (bands at 104 k-points) on 16 vCPUs (AMD EPYC)."]}}